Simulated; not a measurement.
{"formula": "ScTi2Pd9", "space_group": "P4/mmm", "property": "optical response and colour of a metal", "method": {"name": "r²SCAN", "program": "dft", "known_error": "In our tests on 21 metals, its reflectance near 633 nm missed the measured one by 4 percentage points in the median, but by 19 to 28 in copper, TiN and AuAl₂, and in an earlier test by 38 in VN."}, "notes": ["The spectrum is that of independent particles, without local fields or spin–orbit coupling. The free electrons' damping isn't calculated, but taken as 0.1 eV. The transitions between bands are smeared by 0.1 eV, and their lifetimes, which would smooth peaks and dips, are left out.", "A reflectance is a flat surface's at normal incidence, and the colour is that of its mirror reflection in daylight. They and ε are means over polarisations. The film is free-standing and has that mean ε, and the sunlight is AM1.5G. The sphere is far smaller than the wavelength, and a value for a range is a mean over photon energy. The dip is the lowest clear local minimum from 390 to 750 nm, and its place is only rough.", "The lowest plasmon is taken as the first energy at which ε₁ rises through zero with an ε₂ under 2, or under 5 if that zero is sharp. The strongest peak of energy loss can lie far higher. Over 8 eV ε₁ often grazes zero, so the plasmon can be many eV wide, and another zero could have counted. Its energy hasn't been tested against measurement."], "structure": {"cell": {"a": 3.918, "c": 11.765}, "sites": [["Sc", "1a", 0, 0, 0], ["Ti", "2g", 0, 0, 0.3327], ["Pd", "1c", 0.5, 0.5, 0], ["Pd", "2e", 0, 0.5, 0.5], ["Pd", "2h", 0.5, 0.5, 0.3367], ["Pd", "4i", 0, 0.5, 0.1738]], "relaxed_in": "r²SCAN", "starting_structure": "a calculated one from the Alexandria database"}, "values": {"unscreened_plasma_energy_of_free_electrons_eV": 3.27, "least_unscreened_plasma_energy_over_polarisations_eV": 3.17, "polarisation_of_plasmon_and_onset": "none, as they are those of the mean ε", "lowest_plasmon_eV": 9.22, "interband_onset_eV": null, "reflectance_percent": {"450 nm": 60, "550 nm": 63, "633 nm": 66, "650 nm": 66}, "permittivity_at_633_nm": {"ε1": 1.2, "ε2": 47}, "dip_in_reflectance": {"wavelength_nm": 480, "reflectance_percent": 56}, "interband_ε2": {"0.5 eV": 2.9, "0.75 eV": 3.2, "1 eV": 14, "1.25 eV": 33, "1.5 eV": 44, "2 eV": 45, "3 eV": 30, "5 eV": 6.7}, "colour_CIELAB": {"L*": 83, "a*": 4, "b*": 3, "C*": 5}, "sunlight_absorbed_by_an_opaque_piece_percent": 40, "daylight_through_a_10_nm_film_percent": 13, "width_of_hyperbolic_range_eV": 0.0, "absorption_of_a_small_sphere_in_water_um2_per_um3": {"400 to 700 nm": 8.1, "700 to 1350 nm": 1.7}, "mean_interband_ε2_from_800_to_2500_nm": 19}, "ground_state": {"method": "r²SCAN", "program": "dft", "energy_above_hull_meV_per_atom": 0, "magnetic_order": "none"}, "notes_on_the_results": {"notes": ["The free electrons' plasma energy is 3.27 eV (3.3 across c and 3.2 along c). The mean ε₁ first rises through zero at 0.54 eV, but with an ε₂ of 8.9 that is too damped to count as a plasmon. The lowest zero that is sharp, or has little loss, is the plasmon at 9.22 eV.", "Up to 8 eV, the mean ε₂ of the transitions between bands has local peaks of 53 at 1.8 eV and 32 at 2.9 eV. It is already over 1 at 0.3 eV, the lowest energy that is looked at, so no onset is given. A clear window, in which it stays under 1 just above the plasmon, is looked for only where the plasmon lies under 5 eV.", "Between 0.5 and 5 eV, a small sphere of it in water absorbs with its most prominent peak at 0.53 eV, where its cross-section for each volume is 5.8 μm² per μm³ and ε is −1.5 + 9.2i for the polarisation that absorbs most. By 5 eV that cross-section has risen further, to 79. The sphere's plasmon needs ε₁ near −3.5 and a small ε₂."]}, "run_times": {"this_property": ["r²SCAN single point with independent-particle optics (12 atoms, 324 k-points, 162-point k-mesh for the optics, 215 bands, k·p interpolation between the k-points): 2.4 min on 4 vCPUs (AMD EPYC)."]}}